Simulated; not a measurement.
{"formula": "SrSn2Se4", "space_group": "I222", "property": "refractive index and optical absorption", "method": {"name": "r²SCAN+rVV10 by independent particles, moved to HSE06's gap, without excitons, local fields, phonons or spin–orbit coupling", "program": "dft", "known_error": "In our tests on 54 crystals with direct gaps over 1.2 eV, it missed the refractive index measured below the gap by 3% on average, while Abbe numbers were about a quarter too high, and absorption near the edge was often only half the measured."}, "notes": ["The onsets share the error of HSE06's gap. In our tests on 150 semiconductors to which it gave 1 to 4 eV, HSE06 missed the measured gap by 0.3 eV on average, and was up to about 1 eV too narrow in ionic ones.", "Coordinates of k are in the reciprocal axes of the conventional cell.", "The remaining notes are on the crystal's structure and ground state.", "The gap in r²SCAN+rVV10 is typically 20 to 30% too narrow, by our tests."], "caution": "Some of these results are doubtful; see the notes after them.", "values": {"refractive_index_at_long_wavelengths": 3.08, "electronic_permittivity": 9.51, "refractive_index_at_589_nm": 4.58, "refractive_index_at_589_nm_by_polarisation": {"along a": 5.86, "along b": 3.91, "along c": 3.68}, "birefringence_at_long_wavelengths": 0.464, "birefringence_at_589_nm": 2.179, "abbe_number": null, "onset_of_direct_absorption_at_1_per_μm_eV": 1.84, "onset_above_band_gap_eV": 0.42, "onset_of_direct_absorption_at_10_per_μm_eV": 1.94, "direct_absorption_at_589_nm_per_μm": 46, "efficiency_of_an_ideal_solar_cell_0.5_μm_thick_by_direct_absorption_percent": 18.8}, "structure": {"cell": {"a": 7.185, "b": 7.503, "c": 7.637}, "sites": [["Sr", "2a", 0, 0, 0], ["Sn", "2c", 0, 0, 0.5], ["Sn", "2d", 0, 0.5, 0], ["Se", "8k", 0.2069, 0.1957, 0.6905]], "relaxed_in": "r²SCAN+rVV10", "starting_structure": "a calculated one from the Alexandria database"}, "ground_state": {"method": "r²SCAN+rVV10", "program": "dft", "energy_above_hull_meV_per_atom": 116, "magnetic_order": "none"}, "notes_on_the_results": {"notes": ["Every transition is moved up by 0.34 eV, which makes the least direct gap 1.83 eV, as in HSE06. The band gap in HSE06 is 1.42 eV, and without phonons nothing is absorbed between the two.", "The transition across r²SCAN+rVV10's least direct gap, at a point near k = (0.1, 0, 0.64), is weak: its Kane energy 2|p|²/m is 0.70 eV, as a mean over polarisations (0.84 along a, 0.67 along b and 0.57 along c). The first transition at that point whose mean Kane energy is 1 eV or more lies 1.44 eV higher.", "Up to 9 eV, the mean ε₂, smoothed by 0.1 eV, has peaks of 15 at 2.1 eV and 10 at 3.9 eV.", "Light of 589 nm lies above the direct gap, so the index there is the real part of a complex one, which we haven't tested and which can change fast with the wavelength. The mean index doesn't rise from 656 nm to 486, where it is 4.50 and 2.98, so it has no Abbe number.", "Sunlight (AM1.5G) offers 32.0 mA/cm² above the band gap of 1.42 eV, of which a film 500 nm thick on a mirror, with no reflection at its front, absorbs 18.4 by direct transitions. With only the radiative loss of a perfect absorber with that gap, a film's efficiency would be 18.8%. With so indirect a gap a real film also absorbs with a phonon's help, as silicon does, and could be far more efficient.", "Spin–orbit coupling, which is left out, narrows the least direct gap by 0.07 eV, and may move the onsets by as much.", "The remaining notes are on the crystal's structure and ground state.", "The crystal's relaxation began in space group C2 with 7 atoms in the primitive cell, and ended within 0.03 Å of the higher symmetry of space group I222.", "Another structure of this formula, in space group Fdd2, lies 69 meV per atom below the crystal."]}, "run_times": {"this_property": ["HSE06 single point with band energies (7 atoms, 100 k-points, bands at 12 k-points): 42 s on 16 vCPUs (Intel Xeon).", "r²SCAN+rVV10 single point with independent-particle optics (7 atoms, 96 k-points, 48-point k-mesh for the optics, 93 bands, k·p interpolation between the k-points): 72 s on 4 vCPUs (Intel Xeon).", "r²SCAN+rVV10 single point with independent-particle optics (7 atoms, 96 k-points, 1 k-point for the optics, 17 empty bands): 47 s on 4 vCPUs (Intel Xeon).", "Together these used 19 vCPU-minutes."]}}